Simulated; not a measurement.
{"formula": "RhPb", "space_group": "P6/mmm", "property": "relaxed structure and ground state", "method": {"name": "PBE0", "program": "dft", "in_general": "The crystal is relaxed with density functional theory in a plane-wave PAW code, using PBE0, a hybrid functional with a quarter of exact exchange, with spin. DFT starts from a learned potential's guess (PET-MAD or PET-OMat) where that lies near the starting structure, and from the starting structure too where the guess goes far. A few collinear magnetic orders are tried wherever a moment survives, and the relaxation keeps the starting symmetry unless such an order lowers it. All this is at 0 K, for perfectly ordered crystals, without zero-point energy, spin–orbit coupling, a Hubbard U or long-range dispersion forces. Here r²SCAN relaxes each crystal first and searches its magnetic orders. PBE0 then relaxes it again on a coarser k-mesh, and its energy is corrected to the usual mesh by the change that r²SCAN shows between the two. In HSE06, where we tested it, that leaves an error of about 2 meV per atom in an insulator, and up to 20 in a metal. Where both functionals give a crystal no moments and a gap of over 0.15 eV, and r²SCAN shows that the coarser mesh displaces its structure, that is corrected in the same way."}, "notes": ["PBE0 began from r²SCAN's result, and ran on a coarser k-mesh. Its energy is corrected to the usual mesh by the change that r²SCAN shows between the two, which in a metal leaves it uncertain by 5 to 20 meV per atom."], "values": {"volume_Å3_per_atom": 20.66, "density_g_per_cm3": 12.46, "formation_energy_eV_per_atom": -0.332, "band_gap_eV": 0.0, "magnetic_order": "none"}, "structure": {"cell": {"a": 5.673, "c": 4.447}, "sites": [["Rh", "3f", 0.5, 0, 0], ["Pb", "1a", 0, 0, 0], ["Pb", "2d", "1/3", "2/3", 0.5]], "relaxed_in": "PBE0", "starting_structure": "a measured one from the Crystallography Open Database", "before_relaxation": {"space_group": "P6/mmm", "cell": {"a": 5.678, "c": 4.428}, "sites": [["Rh", "3f", 0.5, 0, 0], ["Pb", "1a", 0, 0, 0], ["Pb", "2d", "1/3", "2/3", 0.5]]}}, "measured": ["Measured at an unlisted temperature: a = 5.678 Å and c = 4.428 Å (Zeitschrift für Metallkunde 63, 751, 1972; COD 1537877). The relaxed volume is 0.2% larger."], "notes_on_the_results": {"notes": ["Relaxed RhPb: space group P6/mmm, 6 atoms in the primitive cell, 20.66 Å³ per atom, 12.46 g/cm³", "Neighbours: Rh has 6 Pb (4 at 2.76 and 2 at 2.84 Å) and 4 Rh at 2.84 Å. Pb1 has 6 Rh at 2.84 Å. Pb2 has 6 Rh at 2.76 Å and 3 Pb at 3.28 Å.", "Formation energy: −0.332 eV per atom, from fcc Rh (space group Fm-3m) and fcc Pb (space group Fm-3m).", "Magnetism: no moments. No lower state with moments came from a search in r²SCAN, or from a start with high spins in PBE0.", "r²SCAN had relaxed the crystal to 20.95 Å³ per atom.", "Band gap (PBE0): none, so it is a metal."]}, "run_times": {"this_calculation": ["r²SCAN single point, 7 runs (6 atoms): from 6 s (288 k-points, light settings) to 11 s (891 k-points) on 4 vCPUs (AMD EPYC), summing to 56 s.", "r²SCAN relaxation (6 atoms, 441 k-points, 5 steps): 15 s on 4 vCPUs (AMD EPYC).", "r²SCAN relaxation (6 atoms, 891 k-points, 4 steps): 6 s on 16 vCPUs (AMD EPYC).", "PBE0 single point, 3 runs (6 atoms, 150 k-points): from 57 s to 2.1 min (spin-polarised) on 16 vCPUs, summing to 4.9 min.", "PBE0 relaxation (6 atoms, 150 k-points, 5 steps): 2.5 min on 16 vCPUs (AMD EPYC).", "Together these used 2.1 vCPU-hours."]}}